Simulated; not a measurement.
{"formula": "YScF6", "space_group": "Fm-3m", "property": "Seebeck coefficient against doping and temperature", "of": {"carriers": "holes"}, "method": {"name": "Boltzmann equation at a constant relaxation time, on HSE06's bands with spin–orbit coupling, as our own script fitted them to its levels and r²SCAN's", "program": "The DFT code and BoltzTraP2 26.3.1", "known_error": "In our only tests with gaps over 1 eV in r²SCAN, on three oxides and TiCoSb, whose gaps reach 2.2 eV, it fell short of all 14 measured coefficients, typically by a third."}, "notes": ["BoltzTraP2 interpolated the bands from 59 k-points that symmetry leaves distinct, and misses further points near the edges by about 1 meV.", "Each mass is that of one parabolic band with as many holes and the same conductivity or Seebeck coefficient.", "While one sign of carrier conducts, the coefficient depends on how the relaxation time changes with energy, and not on its length. The second set of values has scattering in proportion to the density of states, which in doped crystals missed measurements by more, nearly always falling short, and sometimes had the wrong sign.", "Doping only moves the Fermi level in the static crystal's bands, which is crude at 10²¹ per cm³. Phonon drag and polarons are left out, and whether the crystal can be so doped or so heated isn't calculated.", "The remaining notes are on the crystal's structure and ground state.", "The gap of a halide in r²SCAN is typically 25 to 35% too narrow, by our tests."], "caution": "Some of these results are doubtful; see the notes after them.", "values": {"net_doping_per_cm3": [1e+18, 1e+19, 1e+20, 1e+21], "seebeck_coefficient_microvolt_per_K": {"300 K": [825, 627, 429, 231], "600 K": [872, 674, 476, 276], "900 K": [900, 702, 504, 305]}, "seebeck_coefficient_with_scattering_by_density_of_states_microvolt_per_K": {"300 K": [807, 609, 412, 220], "600 K": [863, 665, 466, 268], "900 K": [892, 693, 495, 296]}, "conductivity_over_relaxation_time_1e18_per_ohm_m_s": {"300 K": [0.0062, 0.062, 0.62, 6.1], "600 K": [0.0056, 0.056, 0.56, 5.5], "900 K": [0.0049, 0.049, 0.49, 4.8]}, "fermi_level_below_the_valence_band_top_eV": {"300 K": [-0.19, -0.13, -0.07, 0.0], "600 K": [-0.42, -0.3, -0.18, -0.06], "900 K": [-0.67, -0.49, -0.31, -0.13]}, "conductivity_mass_in_electron_masses": {"300 K": [4.6, 4.6, 4.6, 4.6], "600 K": [5.0, 5.0, 5.1, 5.1], "900 K": [5.8, 5.8, 5.8, 5.9]}, "seebeck_mass_in_electron_masses": {"300 K": [13, 13, 13, 12], "600 K": [9.4, 9.4, 9.4, 9.1], "900 K": [7.8, 7.8, 7.8, 7.6]}, "highest_power_factor_over_relaxation_time_1e10_W_per_m_K2_s": {"300 K": 33, "600 K": 42, "900 K": 44}, "doping_at_that_power_factor_per_cm3": {"300 K": 1e+21, "600 K": 1e+21, "900 K": 1e+21}, "seebeck_coefficient_at_that_power_factor_microvolt_per_K": {"300 K": 231, "600 K": 276, "900 K": 305}, "gap_of_these_bands_eV": 9.35}, "structure": {"cell": {"a": 8.383}, "sites": [["Y", "4a", 0, 0, 0], ["Sc", "4b", 0.5, 0.5, 0.5], ["F", "24e", 0.2594, 0, 0]], "relaxed_in": "r²SCAN", "starting_structure": "a calculated one from the Alexandria database"}, "ground_state": {"method": "r²SCAN", "program": "dft", "energy_above_hull_meV_per_atom": 53, "magnetic_order": "none"}, "notes_on_the_results": {"notes": ["The bands are r²SCAN's, corrected by a fit to HSE06's own levels at 39 k-points. Near the edges the fit misses a point that is left out of it by about 5 meV, on average.", "The bands have a gap of 9.35 eV, against a gap of 7.56 eV in r²SCAN with spin–orbit coupling.", "Within 0.3 eV of their top, the valence bands have maxima at Γ (one valley, shared by 2 bands), at Γ (one valley, 0.03 eV lower) and at W (6 valleys, 0.23 eV lower). Valleys with a barrier of under 15 meV between them count as one.", "The highest power factor is sought among the dopings of 10¹⁷ to 10²¹ per cm³ that give the coefficient the carriers' own sign, and leave the Fermi level within 0.5 eV of the gap. At 300, 600 and 900 K it is still rising at one of those limits."]}, "run_times": {"this_property": ["r²SCAN+SOC single point with band energies, 3 runs (8 atoms, 4×4×4 k-mesh): from 8 s (bands at 8 k-points) to 14 s (bands at 20 k-points) on 4 vCPUs (Intel Xeon), summing to 35 s.", "r²SCAN+SOC single point with band energies (8 atoms, 4×4×4 k-mesh, bands at 51 k-points): 13 s on 16 vCPUs (Intel Xeon).", "Gaussian-process model of a hybrid's correction to the bands, 3 runs: 2 s each on 4 vCPUs (AMD EPYC), summing to 6 s.", "HSE06+SOC single point with band energies, 2 runs (8 atoms, 4×4×4 k-mesh, light settings): 70 s (bands at 18 k-points) and 1.8 min (bands at 13 k-points) on 16 vCPUs (Intel Xeon).", "BoltzTraP2, band interpolation and Boltzmann transport (8 atoms, 17 bands, 59 irreducible k-points): 9 s on 4 vCPUs (AMD EPYC).", "BoltzTraP2, band interpolation and search for valleys (8 atoms, 17 bands, 59 irreducible k-points): 2 s on 4 vCPUs (AMD EPYC).", "Together these used 54 vCPU-minutes."]}}